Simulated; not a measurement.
{"formula": "HgCdTeSe", "space_group": "R3m", "property": "point defect", "of": {"defect": "F on Te's site"}, "method": {"name": "r²SCAN+rVV10 supercell at one k-point, searched from several starting structures in PBEsol, corrected for its size, and set against HSE06's band edges", "program": "VASP 6.6.1, with our DFT code for the band edges and the permittivity, and pydefect 0.10.1 for the correction", "known_error": "Twenty donors' levels were 0.15 eV from measured ones on average, but the seven deeper than 0.1 eV were 0.4 off and the worst 1.4; formation energies were 0.5 eV off for Schottky and Frenkel pairs, nearly all in halides, and a like calculation of neutral oxygen vacancies was 0.8 eV off; those tests had no host whose gap r²SCAN closes."}, "notes": ["Charges from +1 to −1 were calculated, in a supercell of 48 atoms whose images lie 11.8 Å apart. There, at one mean-value k-point, away from Γ, VASP relaxed eleven defect structures with PBEsol, and then, with r²SCAN+rVV10, the best at each charge that the defect held. A relaxation stops, often at its first step in the second functional, once it is predicted to gain under 4 meV more in the first or 8 meV in the second, and that gain is counted. One that runs out of steps may have up to 50 meV left. The size correction (after Kumagai and Oba) uses a static permittivity of 13.4 to 15.1 by axis, from our DFT code's perturbation theory with r²SCAN. That functional gives this crystal next to no gap, so the permittivity is a rough one, from a coarse k-mesh that avoids the points of high symmetry.", "F₂ is taken as no richer than at 1000 K and 1 bar, and all else is at 0 K."], "caution": "Some of these results are doubtful; see the notes after them.", "structure": {"cell": {"a": 4.474, "c": 21.856}, "sites": [["Hg", "3a", 0, 0, 0], ["Cd", "3a", 0, 0, 0.4892], ["Te", "3a", 0, 0, 0.6189], ["Se", "3a", 0, 0, 0.122]], "relaxed_in": "r²SCAN+rVV10", "starting_structure": "a calculated one from the Alexandria database"}, "values": {"host_band_gap_eV": 0.4, "stable_charges": [1, -1], "further_charges_may_be_stable": true, "transition_levels": [{"charges": "+1/-1", "above_valence_band_eV": 0.36, "below_conduction_band_eV": 0.05}], "formation_energy_with_fermi_level_at_valence_band_top_eV": {"+1": 0.98, "-1": 1.69}, "formation_energy_with_fermi_level_in_mid_gap_eV": 1.18, "growth_for_these_energies": {"favours_the_defect": "most", "chemical_potentials_from_elements_at_0_K_eV": {"F": -3.32, "Te": -0.32}, "in_equilibrium_with": ["the phases into which the crystal would decompose, in its place", "elemental Hg", "solid CdSe from the Materials Project", "solid HgTe from the Materials Project", "solid CdF₂ from the Materials Project", "solid HgSe from the Materials Project"]}}, "ground_state": {"method": "r²SCAN+rVV10", "program": "our DFT code", "energy_above_hull_meV_per_atom": 41, "magnetic_order": "none"}, "notes_on_the_results": {"notes": ["Aligned by the mean electrostatic potential, HSE06's valence-band top lies 0.19 eV below r²SCAN+rVV10's, and its conduction-band bottom 0.21 eV above r²SCAN+rVV10's, whose gap is 0.00 eV with the supercell's settings. Since its bands meet or nearly do, r²SCAN+rVV10's edges needn't be the same states as HSE06's, so whatever rests on them is rough. Spin–orbit coupling is left out, and may narrow that gap by up to a few tenths of an eV. Unless it is said below, a deep level stays put while those edges move, so its depth changes by that edge's shift.", "The level (+1/−1) takes more than one electron at once, but there the charge 0 lies 0.04 eV higher by a hydrogen-like estimate, so near that a negative U isn't shown.", "At a charge of +1, it has 1 Cd at 2.14 Å and 1 Hg at 2.63 Å, where Te had 3 Hg at 2.79 Å and 1 Cd at 2.83 Å (of which 2 Hg are now 3.06 to 3.50 Å away), and lies 0.5 Å off the site. At a charge of −1, it has 1 Cd at 2.17 Å and 2 Hg at 2.50 to 2.98 Å, where Te had 3 Hg at 2.79 Å and 1 Cd at 2.83 Å (of which 1 Hg is now 2.99 Å away), and lies 1.2 Å off the site, and one Hg atom has moved 1.1 Å towards the defect's site.", "These energies put the crystal 41 meV per atom above its competing phases of other formulas, so it is taken as level with them, which narrows the chemical potentials' range or fixes them.", "The level (+1/−1) lies so near the conduction-band bottom that the charge −1 may not be stable. Only the nearest neighbours are listed, so longer bonds may be left out.", "The remaining notes are on the crystal's structure and ground state.", "The ground state's bands, in r²SCAN+rVV10, touch or overlap only slightly, and that functional can close a real gap."]}, "run_times": {"this_property": ["Our DFT code, r²SCAN single point, 2 runs (4 atoms): 7 s (108 k-points) and 29 s (1,728 k-points) on 4 vCPUs (AMD EPYC).", "Our DFT code, r²SCAN single point with band energies, 2 runs (4 atoms, 392 k-points): 11 s (bands at 3 k-points) and 26 s (bands at 180 k-points) on 4 vCPUs (AMD EPYC).", "Our DFT code, r²SCAN single point with band energies (4 atoms, 392 k-points, bands at 663 k-points): 16 s on 16 vCPUs (AMD EPYC).", "Our DFT code, HSE06 single point (4 atoms, 108 k-points): 21 s on 16 vCPUs (AMD EPYC).", "Our DFT code, HSE06 single point with band energies (4 atoms, 108 k-points, bands at 3 k-points): 17 s on 16 vCPUs (Intel Xeon 6975P-C).", "Our DFT code, r²SCAN single point with band energies (4 atoms, 196 k-points, bands at 4 k-points): 5 s on 4 vCPUs (Intel Xeon 6975P-C).", "Our DFT code, r²SCAN DFPT permittivity and Born charges with their ground state (4 atoms, 64 k-points): 6.3 min on 4 vCPUs (Intel Xeon Platinum 8124M).", "Our DFT code, r²SCAN DFPT Γ-point phonons with their ground state (4 atoms, 64 k-points): 31 s on one H100 GPU.", "pydefect, finite-size charge corrections, 10 runs: 2 to 4 s each on 4 vCPUs (AMD EPYC), summing to 28 s.", "Its runs, timed or not, include those on the perfect crystal, and any on an element, but not those behind its hull of competing phases."]}}